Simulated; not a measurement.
{"material": "amorphous In₅₄Zn₃₃Ga₁₃ oxide", "family": "amorphous oxide semiconductors", "design": {"base": "In", "second": "Zn", "second_percent": 33, "third": "Ga", "third_percent": 13, "fourth": null, "fourth_percent": 0}, "nominal_atomic_percent": {"Ga": 5.57, "In": 23.13, "O": 57.17, "Zn": 14.13}, "method": "One cell of this glass, which learned potentials quenched from the melt and DFT then relaxed. One cell's values scatter about the glass's. Springs kept the hot anions from pairing. So fast a quench leaves more disorder than a real glass has, and the composition may really crystallise or unmix. VASP then calculated the cells in r²SCAN+rVV10 at one k-point, without spin. A cell counts as relaxed if no force is over 0.15 eV/Å. A learned potential proposes how the ions follow a strain or a field, and directions in which it slides are pinned. That can leave one cell's modulus a fifth too high. The moduli are Voigt's averages, an upper bound. Neighbours are counted within 1.32 times the cation's usual distance to its three nearest anions, and their means are over the cations. The mean bond length averages each kind of bond's median. The formation energy is from the elements' crystals and molecules, whose runs had their own cutoff and k-meshes, with no correction. The electrons' responses are plain r²SCAN's. The spectrum is of independent electrons on a finer mesh, with the empty bands raised by HSE06's shift. Tauc's line is fitted where α is 30,000 to 200,000 per cm, and no gap is given where it ends well below the cells' lowest transitions. The index is at 633 nm, from ε∞ in a finite field, with that spectrum's dispersion.", "check_against_measurements": {"summary": "Against measurements on dense films and bulk glasses of oxides and oxynitrides, this method's mean error, and its root-mean-square error in a change, were: density 1% low and 5% (45 cases); Young's modulus 18% low and 21% (29 cases); index 1% high and 3% (34 cases); dielectric constant κ 3% low and 37% (76 cases); Tauc gap 13% low and 23% (31 cases, and 1 with no value). Over amorphous materials of all sorts, they were 1% high and 2% for 50 bond lengths, and 1% high and 13% for 53 coordination numbers. No formation energy or thermal conductivity was compared.", "properties": {"density": {"bar": "met", "least_change_taken_as_resolved": "12%"}, "Young's modulus": {"bar": "missed, with an error in a change of 21% (23% among films), against a bar of 11% and 64% for predicting no change", "least_change_taken_as_resolved": "26%"}, "refractive index": {"bar": "missed, with an error in a change of 4.1% among films, against a bar of 3.5% and 19% for predicting no change", "least_change_taken_as_resolved": "7%"}, "dielectric constant κ": {"bar": "missed, with an error in a change of 37% (45% among films), against a bar of 15% and 90% for predicting no change", "least_change_taken_as_resolved": "57%"}, "mean bond length": {"bar": "missed, with an error in a change of 2.7% among films, against a bar of 2% and 22% for predicting no change", "least_change_taken_as_resolved": "4%"}, "mean coordination number": {"bar": "missed, with an error in a change of 13% (15% among films), against a bar of 10% and 69% for predicting no change", "least_change_taken_as_resolved": "17%"}}}, "atoms_in_the_cell": {"Ga": 5, "In": 23, "O": 56, "Zn": 14}, "density_g_per_cm3": 6.386, "youngs_modulus_gpa": 96.399, "mean_coordination": 5.024, "mean_bond_length_angstrom": 2.088, "formation_energy_ev_per_atom": -1.726, "bulk_modulus_gpa": 101.52, "shear_modulus_gpa": 35.923, "failures": [], "structure_from_the_learned_potential": {"cubic_cell_side_angstrom": 10.8, "positions_angstrom": {"Ga": [[4.502, 8.963, 2.906], [8.614, 2.676, 4.558], [1.061, 3.893, 4.496], [2.307, 8.853, 7.796], [6.581, 4.636, 5.781]], "In": [[7.485, 10.582, 3.056], [0.493, 7.614, 9.576], [7.569, 10.105, 7.877], [0.379, 1.646, 6.509], [8.61, 2.189, 8.461], [8.657, 2.862, 1.264], [3.801, 3.554, 6.595], [3.714, 3.48, 10.459], [5.462, 9.132, 10.627], [9.273, 5.243, 7.009], [4.339, 6.266, 4.365], [9.22, 10.412, 0.35], [1.851, 8.932, 4.51], [4.278, 6.469, 8.143], [2.106, 5.887, 2.359], [0.84, 2.867, 1.018], [7.117, 7.988, 5.491], [1.109, 4.2, 8.567], [4.561, 0.919, 8.224], [3.851, 0.69, 1.371], [7.676, 7.365, 9.31], [10.062, 9.398, 6.268], [0.958, 0.46, 9.52]], "O": [[4.551, 1.631, 6.123], [3.587, 10.093, 7.577], [5.632, 7.981, 8.836], [5.635, 10.244, 2.144], [2.687, 5.1, 7.442], [7.717, 1.028, 1.253], [3.307, 1.84, 3.033], [9.161, 6.703, 2.567], [0.719, 9.568, 2.841], [3.753, 9.954, 4.395], [5.932, 7.753, 3.487], [9.805, 1.184, 9.885], [10.537, 5.007, 5.266], [10.416, 2.296, 4.618], [5.15, 4.278, 4.617], [1.036, 6.977, 0.995], [2.564, 7.918, 6.244], [5.484, 4.753, 7.239], [2.604, 7.632, 9.133], [0.091, 7.85, 5.083], [8.549, 9.297, 4.572], [10.349, 1.419, 1.844], [7.899, 3.38, 6.145], [4.982, 0.321, 10.234], [10.165, 3.374, 7.692], [7.599, 9.594, 9.901], [4.972, 2.623, 1.076], [3.127, 7.647, 3.237], [7.828, 5.49, 8.456], [6.728, 1.212, 7.919], [9.315, 0.499, 7.081], [4.122, 5.231, 2.203], [4.841, 5.241, 9.935], [0.853, 10.741, 5.294], [5.136, 7.216, 6.086], [1.593, 1.898, 8.188], [6.413, 7.364, 0.581], [0.208, 6.117, 7.938], [8.444, 8.281, 7.308], [1.839, 4.277, 10.508], [7.827, 5.976, 5.386], [0.435, 9.613, 10.695], [2.081, 2.736, 5.535], [7.368, 1.362, 4.316], [8.33, 3.807, 3.133], [7.405, 3.015, 10.028], [3.549, 9.324, 1.162], [4.303, 2.86, 8.63], [1.053, 4.105, 2.665], [0.584, 9.43, 8.052], [2.26, 1.493, 0.18], [6.288, 9.887, 6.177], [8.606, 9.248, 1.93], [9.998, 4.135, 0.424], [2.319, 5.453, 4.55], [9.439, 7.271, 10.366]], "Zn": [[6.392, 1.097, 5.893], [1.251, 6.366, 6.095], [9.169, 5.41, 3.922], [3.263, 1.081, 4.772], [1.633, 8.878, 1.261], [7.483, 7.595, 2.148], [6.356, 4.303, 8.982], [0.226, 0.63, 3.458], [4.516, 3.372, 2.91], [9.92, 8.41, 3.314], [9.993, 5.995, 0.922], [6.338, 1.598, 0.01], [5.144, 6.019, 0.842], [4.489, 9.132, 6.103]]}}, "structure_relaxed_by_dft": {"cubic_cell_side_angstrom": 10.767, "positions_angstrom": {"Ga": [[4.495, 8.925, 2.89], [8.587, 2.671, 4.534], [1.061, 3.878, 4.477], [2.298, 8.828, 7.778], [6.568, 4.621, 5.763]], "In": [[7.466, 10.55, 3.04], [0.483, 7.596, 9.557], [7.543, 10.075, 7.86], [0.38, 1.647, 6.498], [8.575, 2.199, 8.426], [8.601, 2.867, 1.241], [3.782, 3.551, 6.57], [3.708, 3.483, 10.46], [5.437, 9.106, 10.594], [9.248, 5.244, 7.01], [4.334, 6.234, 4.343], [9.203, 10.4, 0.351], [1.857, 8.889, 4.5], [4.254, 6.461, 8.117], [2.093, 5.862, 2.331], [0.823, 2.843, 1.013], [7.103, 7.966, 5.471], [1.106, 4.192, 8.57], [4.532, 0.937, 8.198], [3.836, 0.683, 1.372], [7.636, 7.337, 9.283], [10.031, 9.37, 6.241], [0.971, 0.458, 9.482]], "O": [[4.527, 1.633, 6.104], [3.559, 10.087, 7.537], [5.609, 7.979, 8.789], [5.626, 10.209, 2.118], [2.66, 5.091, 7.421], [7.688, 1.022, 1.249], [3.247, 1.819, 3.025], [9.147, 6.679, 2.554], [0.729, 9.543, 2.839], [3.752, 9.916, 4.377], [5.929, 7.715, 3.467], [9.793, 1.202, 9.841], [10.51, 4.985, 5.271], [10.387, 2.28, 4.597], [5.141, 4.244, 4.592], [1.023, 6.956, 0.975], [2.577, 7.878, 6.233], [5.45, 4.757, 7.205], [2.603, 7.614, 9.127], [0.101, 7.814, 5.075], [8.537, 9.277, 4.558], [10.294, 1.399, 1.833], [7.88, 3.355, 6.143], [4.937, 0.318, 10.196], [10.145, 3.369, 7.673], [7.573, 9.578, 9.881], [4.968, 2.603, 1.093], [3.112, 7.611, 3.218], [7.788, 5.454, 8.439], [6.701, 1.22, 7.901], [9.289, 0.502, 7.052], [4.102, 5.196, 2.185], [4.813, 5.246, 9.901], [0.894, 10.712, 5.29], [5.133, 7.192, 6.057], [1.621, 1.901, 8.166], [6.406, 7.337, 0.564], [0.204, 6.11, 7.943], [8.423, 8.242, 7.284], [1.836, 4.283, 10.51], [7.82, 5.962, 5.373], [0.432, 9.591, 10.656], [2.072, 2.726, 5.531], [7.328, 1.368, 4.286], [8.299, 3.815, 3.111], [7.38, 3.003, 10.014], [3.539, 9.282, 1.142], [4.319, 2.881, 8.627], [1.024, 4.096, 2.645], [0.566, 9.399, 8.023], [2.253, 1.491, 0.179], [6.28, 9.865, 6.157], [8.594, 9.221, 1.917], [9.964, 4.113, 0.39], [2.323, 5.424, 4.531], [9.393, 7.25, 10.334]], "Zn": [[6.37, 1.107, 5.874], [1.264, 6.323, 6.094], [9.16, 5.401, 3.917], [3.208, 1.058, 4.777], [1.627, 8.854, 1.254], [7.477, 7.575, 2.129], [6.3, 4.26, 8.952], [0.235, 0.63, 3.448], [4.507, 3.332, 2.917], [9.899, 8.383, 3.288], [9.959, 5.963, 0.907], [6.315, 1.563, 10.763], [5.134, 6.002, 0.845], [4.482, 9.107, 6.089]]}}, "run_times": ["melt and quench on the learned potential PET-MAD-S 1.6 (with VASP's single points, to correct its pressure), 6 runs (98 to 103 atoms): 1,832 to 4,490 s each on 16 vCPUs (AMD EPYC, Intel Xeon).", "r²SCAN+rVV10 relaxation in VASP, 6 runs (98 to 103 atoms): 847 to 5,739 s each on 16 vCPUs (AMD EPYC, Intel Xeon).", "r²SCAN response to a field in VASP, 4 runs (98 to 103 atoms): 2,328 to 3,989 s each on 16 vCPUs (AMD EPYC, Intel Xeon).", "r²SCAN+rVV10 force constants in VASP, 4 runs (98 to 103 atoms): 1,825 to 2,301 s each on 16 vCPUs (AMD EPYC, Intel Xeon).", "r²SCAN+rVV10 elastic constants in VASP, 6 runs (98 to 103 atoms): 2,676 to 4,328 s each on 16 vCPUs (AMD EPYC, Intel Xeon).", "HSE06 levels in VASP, 4 runs (98 to 103 atoms): 202 to 414 s each on 16 vCPUs (AMD EPYC, Intel Xeon).", "r²SCAN optical spectrum in VASP, 4 runs (98 to 103 atoms): 1,701 to 2,249 s each on 16 vCPUs (AMD EPYC)."]}